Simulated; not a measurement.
{"material": "amorphous SiO₂/largely crystalline HfO₂ with an oxide layer of 75% Sc and 25% La", "family": "dipole layers between amorphous silica and largely crystalline hafnia", "design": {"dopant": "La", "codopant": "Sc", "share": 75}, "added_cations_1e14_per_cm2": {"La": 1.81, "Sc": 5.44}, "method": "Learned potentials made this structure. NEP89 quenched the two films, and PET-MAD relaxed them, and then, with every mass set to 25 u, melted the middle of the stack at 5000 K, held it at 3200 K for 4.5 ps, cooled it to 1400 K in 9 ps and then to 100 K, and relaxed it. r²SCAN at 500 eV (PAW, Γ point, dipole correction) then relaxed it for up to 12 steps, towards 0.12 eV/Å. Atoms tagged 0 stayed where the potentials put them, and those tagged 2 moved as one body. The undoped stacks' and crystalline oxides' values were calculated beforehand in the DFT code, with the same PAW files. A threshold shift is the vacuum step of a blank, which is the same stack with a layer of HfO₂, less this stack's.", "check_against_measurements": "This method missed its check: for six elements, differences between mean shifts were 0.32 V off, where 0.25 was allowed and predicting no change gives 0.44. That supports a large change's direction, and not its size. The other quantities are unchecked. Measured with Sc alone, in other stacks: −0.05 V for a whole film of its oxide, with fixed charge taken out (Adachi et al., ECS Transactions 11(4), 157, 2007).", "limits": "There is no silicon channel, gate metal or fixed charge, and the layer was put at the interface by hand. The potentials have no explicit long-range electrostatics. PET-MAD's energies favour large dipoles more than r²SCAN's do, so it probably exaggerates differences between layers. The slab's free faces can set its gap. The melt's height is fixed by an assumed volume for each oxide, which the added thickness mostly repeats.", "note": "This is one small glass. Its step scatters from glass to glass by 0.6 to 1.2 V, depending on the layer, so only the mean of many is a prediction. A state's shares are as the DFT code divides it among the atoms, and another division would give other shares.", "zero_of_the_shifts": "The blank only adds HfO₂ to HfO₂, which should shift nothing, yet its vacuum step lies 0.26 ± 0.05 V from that of the stack with no layer, for an unknown cause. So the zero of these shifts is unsure by about that much, and those from the blank were mostly more negative than the measured ones.", "threshold_shift_of_all_cells_V": {"mean": -0.344, "standard_error": 0.061, "cells": 128, "mean_from_the_stack_with_no_layer": -0.079}, "r2SCAN": {"vacuum_step_hafnia_less_silica_eV": -0.811, "slab_gap_eV": 4.119, "highest_filled_state_shares": {"O": 0.95, "Si": 0.0, "Hf": 0.05, "Sc": 0.0, "La": 0.0}, "lowest_empty_state_shares": {"O": 0.34, "Si": 0.0, "Hf": 0.32, "Sc": 0.06, "La": 0.28}, "threshold_shift_V": -0.739, "largest_force_left_eV_per_angstrom": 0.114, "dopants": {"La": {"effective_coordination_number": 5.72, "oxygen_bond_angstrom": 2.476, "share_of_its_oxygens_on_Si": 0.42, "share_of_its_oxygens_on_Hf": 0.67}, "Sc": {"effective_coordination_number": 4.91, "oxygen_bond_angstrom": 2.062, "share_of_its_oxygens_on_Si": 0.44, "share_of_its_oxygens_on_Hf": 0.56}}, "Si_O_Si_bridges": 41, "oxygens_on_one_Si": 14, "O_O_bonds": 0}, "structure_from_the_learned_potentials": {"cell_angstrom": [10.5, 10.5, 29.0], "elements": "O O Si O O O O O O O Si O O O Si Si O O Si Si O O Si Si O O Si O Si Si O Si Si Si Si Si O Si Si O Si O Si O O O O O Si O O O O O O Si O O O O O O O Si O O Si O O O O O Hf O O Hf O O O O O Hf Hf Hf O Hf O O O O Hf O O O Hf O O Hf Hf O O O O O O O Hf O O O Hf Hf Hf O O O O O O O O Hf O O O Hf Hf Hf O Hf O Hf O O Hf O O O O Hf Hf Hf O O O O Sc O O La O La O O Sc O Sc O O Sc Sc O Sc O", "tags": "01011101001011010000100101111100011100000000010100001111011111011111100021121221221111222221221111221121121221112112212122112112122221121122122111111111111111111111", "positions_angstrom": [[8.918, 8.432, 8.441], [5.018, 8.798, 12.17], [9.775, 1.052, 7.207], [8.063, 0.89, 10.642], [10.158, 7.894, 10.565], [5.085, 0.72, 10.959], [4.837, 8.443, 8.039], [3.828, 6.301, 12.902], [6.283, 1.078, 8.655], [0.777, 1.049, 6.62], [9.904, 8.348, 14.641], [5.702, 6.305, 5.611], [9.461, 3.495, 14.607], [4.696, 6.775, 10.007], [7.134, 6.383, 6.483], [0.506, 3.29, 14.049], [3.78, 4.45, 5.356], [2.109, 9.531, 5.495], [1.842, 8.138, 6.336], [5.511, 2.351, 8.009], [3.508, 9.424, 14.452], [2.535, 3.349, 7.309], [4.111, 5.93, 6.006], [6.943, 3.475, 12.219], [6.579, 3.515, 7.786], [10.455, 10.347, 11.299], [9.702, 1.012, 10.43], [4.667, 5.149, 15.101], [0.118, 8.777, 11.813], [8.653, 7.921, 9.942], [4.159, 5.885, 7.63], [8.142, 3.76, 7.508], [2.794, 3.078, 8.878], [8.132, 2.556, 14.789], [0.734, 3.798, 11.048], [8.788, 4.99, 10.347], [8.94, 2.442, 6.908], [2.239, 0.499, 6.193], [9.228, 8.556, 6.85], [8.087, 7.658, 6.081], [5.133, 6.892, 8.473], [8.111, 5.044, 6.483], [3.501, 2.99, 6.045], [4.367, 2.756, 9.078], [4.866, 2.257, 6.535], [10.352, 2.434, 10.901], [2.849, 6.98, 5.688], [5.693, 4.23, 12.945], [3.508, 9.333, 8.368], [3.264, 0.193, 7.474], [6.653, 6.576, 8.025], [2.259, 8.384, 7.905], [7.606, 8.736, 10.821], [8.148, 6.396, 10.033], [10.359, 5.085, 10.653], [3.376, 0.614, 10.677], [0.204, 7.961, 6.393], [1.987, 3.977, 9.961], [6.421, 2.793, 10.853], [6.389, 6.718, 13.591], [5.621, 8.564, 16.307], [9.467, 8.54, 13.028], [8.663, 4.085, 9.019], [6.524, 1.28, 10.287], [3.342, 9.603, 9.956], [8.1, 4.468, 11.721], [5.185, 5.669, 13.592], [2.482, 1.566, 9.704], [0.642, 1.723, 13.892], [9.102, 10.183, 6.598], [2.8, 1.732, 5.262], [9.939, 0.973, 8.827], [10.442, 8.118, 23.311], [4.681, 3.079, 17.391], [2.884, 0.451, 12.183], [6.942, 2.87, 23.313], [5.118, 2.792, 19.878], [1.695, 4.163, 23.685], [3.442, 1.395, 21.924], [7.178, 5.493, 17.948], [10.44, 9.369, 21.727], [3.442, 2.868, 23.311], [3.626, 9.216, 19.71], [10.33, 9.143, 19.633], [0.022, 2.273, 17.542], [8.922, 6.268, 18.545], [8.692, 1.724, 23.738], [3.442, 6.646, 21.926], [6.943, 6.645, 21.925], [8.69, 9.413, 23.685], [8.692, 5.532, 22.213], [10.371, 10.272, 17.979], [10.443, 6.647, 21.922], [1.691, 1.722, 23.736], [1.554, 0.891, 18.088], [7.352, 2.468, 18.602], [5.307, 0.09, 20.089], [1.716, 6.684, 18.454], [3.442, 8.119, 23.313], [5.192, 1.722, 23.737], [3.61, 0.129, 18.262], [0.116, 5.252, 17.861], [10.441, 1.396, 21.925], [7.13, 10.395, 17.944], [5.167, 8.118, 19.166], [5.193, 6.972, 23.737], [3.894, 9.717, 16.372], [6.941, 9.368, 21.729], [10.441, 4.12, 21.731], [10.474, 7.637, 18.217], [5.53, 1.419, 18.389], [7.083, 9.957, 15.815], [6.943, 8.118, 23.312], [8.47, 7.934, 19.573], [2.26, 0.583, 16.214], [5.188, 4.163, 23.686], [8.688, 4.165, 23.687], [1.461, 3.954, 15.217], [6.942, 1.396, 21.926], [2.257, 2.734, 18.633], [8.694, 6.972, 23.738], [5.192, 0.282, 22.212], [4.181, 1.785, 14.169], [1.587, 0.099, 20.0], [3.442, 4.119, 21.727], [4.99, 3.052, 15.427], [1.221, 3.825, 17.177], [1.691, 0.283, 22.21], [1.982, 5.418, 20.051], [5.192, 5.533, 22.213], [5.191, 9.413, 23.686], [8.69, 0.284, 22.212], [6.942, 4.118, 21.729], [0.0, 6.864, 14.88], [3.503, 4.066, 19.548], [1.69, 9.413, 23.683], [8.768, 0.053, 20.028], [6.916, 3.344, 15.508], [3.442, 9.367, 21.728], [10.442, 2.869, 23.313], [6.793, 4.133, 19.606], [1.691, 5.533, 22.213], [1.691, 6.972, 23.738], [2.972, 7.913, 17.13], [2.907, 5.142, 17.686], [8.581, 5.125, 20.086], [6.93, 8.395, 12.645], [5.132, 5.344, 19.836], [1.914, 8.129, 19.789], [2.149, 7.182, 14.463], [6.604, 10.023, 13.881], [5.147, 6.489, 17.304], [0.746, 9.269, 14.746], [7.541, 2.348, 13.247], [3.671, 7.715, 11.393], [1.027, 3.995, 12.646], [6.942, 9.247, 19.676], [5.351, 0.75, 16.324], [1.612, 8.257, 12.25], [1.899, 0.335, 14.18], [8.823, 1.131, 18.046], [8.62, 8.705, 15.55], [4.759, 0.095, 13.175], [8.312, 1.208, 15.731]]}, "structure_after_r2SCAN": {"cell_angstrom": [10.5, 10.5, 29.0], "elements": "O O Si O O O O O O O Si O O O Si Si O O Si Si O O Si Si O O Si O Si Si O Si Si Si Si Si O Si Si O Si O Si O O O O O Si O O O O O O Si O O O O O O O Si O O Si O O O O O Hf O O Hf O O O O O Hf Hf Hf O Hf O O O O Hf O O O Hf O O Hf Hf O O O O O O O Hf O O O Hf Hf Hf O O O O O O O O Hf O O O Hf Hf Hf O Hf O Hf O O Hf O O O O Hf Hf Hf O O O O Sc O O La O La O O Sc O Sc O O Sc Sc O Sc O", "tags": "01011101001011010000100101111100011100000000010100001111011111011111100021121221221111222221221111221121121221112112212122112112122221121122122111111111111111111111", "positions_angstrom": [[8.918, 8.432, 8.441], [5.188, 8.911, 12.152], [9.775, 1.052, 7.207], [8.119, 0.987, 10.652], [10.266, 7.984, 10.562], [5.132, 0.779, 10.905], [4.837, 8.443, 8.039], [4.006, 6.46, 12.915], [6.283, 1.078, 8.655], [0.777, 1.049, 6.62], [10.157, 8.568, 14.632], [5.702, 6.305, 5.611], [9.694, 3.853, 14.458], [4.723, 6.797, 10.011], [7.134, 6.383, 6.483], [0.753, 3.588, 13.997], [3.78, 4.45, 5.356], [2.109, 9.531, 5.495], [1.842, 8.138, 6.336], [5.511, 2.351, 8.009], [3.747, 9.653, 14.409], [2.535, 3.349, 7.309], [4.111, 5.93, 6.006], [7.04, 3.582, 12.189], [6.579, 3.515, 7.786], [10.557, 10.454, 11.284], [9.76, 1.094, 10.43], [4.901, 5.365, 15.099], [0.269, 8.888, 11.788], [8.754, 7.987, 9.962], [4.159, 5.885, 7.63], [8.142, 3.76, 7.508], [2.794, 3.078, 8.878], [8.411, 2.883, 14.7], [0.794, 3.899, 10.986], [8.843, 5.064, 10.287], [8.94, 2.442, 6.908], [2.239, 0.499, 6.193], [9.228, 8.556, 6.85], [8.087, 7.658, 6.081], [5.133, 6.892, 8.473], [8.111, 5.044, 6.483], [3.501, 2.99, 6.045], [4.367, 2.756, 9.078], [4.866, 2.257, 6.535], [10.408, 2.53, 10.868], [2.849, 6.98, 5.688], [5.823, 4.366, 12.948], [3.508, 9.333, 8.368], [3.264, 0.193, 7.474], [6.653, 6.576, 8.025], [2.259, 8.384, 7.905], [7.752, 8.845, 10.84], [8.215, 6.479, 10.006], [10.418, 5.168, 10.547], [3.42, 0.671, 10.649], [0.204, 7.961, 6.393], [2.038, 4.041, 9.908], [6.452, 2.847, 10.876], [6.589, 6.858, 13.593], [6.0, 8.96, 16.218], [9.664, 8.682, 13.036], [8.663, 4.085, 9.019], [6.58, 1.343, 10.273], [3.384, 9.648, 9.952], [8.175, 4.569, 11.666], [5.368, 5.832, 13.581], [2.47, 1.586, 9.69], [0.891, 2.012, 13.96], [9.102, 10.183, 6.598], [2.8, 1.732, 5.262], [9.939, 0.973, 8.827], [10.952, 8.599, 23.154], [5.002, 3.409, 17.294], [2.99, 0.566, 12.17], [7.451, 3.351, 23.156], [5.612, 3.233, 19.752], [2.204, 4.644, 23.528], [3.952, 1.876, 21.766], [7.647, 5.898, 17.774], [10.95, 9.85, 21.57], [3.952, 3.35, 23.154], [4.096, 9.638, 19.577], [10.799, 9.578, 19.492], [0.449, 2.706, 17.427], [9.376, 6.728, 18.349], [9.202, 2.205, 23.58], [3.952, 7.127, 21.768], [7.453, 7.126, 21.768], [9.2, 9.894, 23.528], [9.202, 6.014, 22.055], [10.847, 10.696, 17.849], [10.953, 7.128, 21.764], [2.201, 2.203, 23.578], [2.003, 1.342, 17.989], [7.81, 2.893, 18.449], [5.782, 0.531, 19.946], [2.174, 7.109, 18.356], [3.952, 8.6, 23.155], [5.701, 2.204, 23.58], [4.062, 0.543, 18.132], [0.572, 5.682, 17.775], [10.951, 1.877, 21.768], [7.557, 10.805, 17.808], [5.637, 8.549, 19.041], [5.702, 7.454, 23.58], [4.28, 10.096, 16.267], [7.451, 9.849, 21.572], [10.951, 4.601, 21.574], [10.957, 8.077, 18.08], [5.988, 1.839, 18.281], [7.442, 10.334, 15.699], [7.453, 8.599, 23.155], [8.951, 8.387, 19.409], [2.648, 0.937, 16.12], [5.698, 4.645, 23.529], [9.198, 4.646, 23.53], [1.727, 4.336, 15.094], [7.452, 1.877, 21.768], [2.662, 3.182, 18.555], [9.204, 7.453, 23.58], [5.702, 0.764, 22.055], [4.458, 1.96, 14.063], [2.074, 0.548, 19.868], [3.951, 4.6, 21.57], [5.291, 3.242, 15.325], [1.645, 4.255, 17.077], [2.2, 0.764, 22.053], [2.494, 5.859, 19.924], [5.701, 6.014, 22.056], [5.701, 9.894, 23.528], [9.2, 0.765, 22.055], [7.451, 4.599, 21.572], [0.279, 7.107, 14.91], [3.986, 4.477, 19.394], [2.2, 9.894, 23.526], [9.245, 0.51, 19.87], [7.207, 3.66, 15.439], [3.952, 9.848, 21.571], [10.952, 3.35, 23.156], [7.292, 4.576, 19.445], [2.201, 6.014, 22.056], [2.2, 7.454, 23.58], [3.404, 8.31, 17.027], [3.335, 5.563, 17.54], [9.06, 5.62, 19.914], [7.089, 8.549, 12.662], [5.618, 5.771, 19.605], [2.376, 8.573, 19.672], [2.44, 7.46, 14.516], [6.826, 10.254, 13.792], [5.588, 6.846, 17.145], [0.972, 9.524, 14.7], [7.73, 2.53, 13.226], [3.8, 7.832, 11.396], [1.195, 4.167, 12.529], [7.406, 9.666, 19.533], [5.764, 1.164, 16.193], [1.77, 8.378, 12.204], [2.122, 0.59, 14.156], [9.271, 1.535, 17.91], [8.895, 8.96, 15.558], [4.953, 0.264, 13.079], [8.692, 1.544, 15.611]]}, "run_times": ["melt and quench of 2 cells with the learned potential PET-MAD, 64 runs (164 atoms): 1,986 to 5,424 s each on 4 vCPUs (AMD EPYC, Intel Xeon).", "r²SCAN relaxation, 128 runs (164 atoms): 110 to 802 s each on 16 vCPUs (AMD EPYC, Intel Xeon).", "HSE06 single point, 4 runs (164 atoms): 373 to 626 s each on 16 vCPUs (AMD EPYC, Intel Xeon)."]}